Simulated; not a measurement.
{"formula": "La2NiPd3Ga2", "space_group": "P3m1", "property": "Bader charges", "method": {"name": "r²SCAN, with Bader's analysis of the density", "program": "our DFT code", "known_error": "In our tests on over 100 crystals, our DFT code's and VASP's mean charges of an element differed by 0.01 e in the median, and by about 0.3 e at most, in perchlorates, where our DFT code's match a calculation with all the electrons."}, "notes": ["Sites are numbered by element in the order of the structure's list, and are given only where an element's atoms differ by 0.05 e or more.", "A Bader charge is not an oxidation state: in a salt it's usually smaller, and in an alloy it also counts how the atoms share the space.", "Our own script averages the atoms' charges, and gives any maximum of the density on a bond between two like atoms of a non-metal or metalloid to those atoms.", "Electrons between the atoms, as in an electride, count as an atom's unless the density has a maximum there."], "structure": {"cell": {"a": 4.367, "c": 9.72}, "sites": [["La", "1a", 0, 0, 0], ["La", "1b", "1/3", "2/3", 0.489], ["Ni", "1a", 0, 0, 0.2942], ["Pd", "1a", 0, 0, 0.6798], ["Pd", "1b", "1/3", "2/3", 0.185], ["Pd", "1b", "1/3", "2/3", 0.8125], ["Ga", "1c", "2/3", "1/3", 0.2562], ["Ga", "1c", "2/3", "1/3", 0.7449]], "relaxed_in": "r²SCAN", "starting_structure": "a calculated one from the Open Quantum Materials Database"}, "values": {"mean_charges_e": {"La": 1.52, "Ni": -0.54, "Pd": -0.9, "Ga": 0.09}, "charges_of_unlike_sites_e": {"Pd1": -0.88, "Pd2": -0.94, "Pd3": -0.87, "Ga1": -0.02, "Ga2": 0.21}, "mean_basin_volumes_Å3": {"La": 22.3, "Ni": 16.7, "Pd": 21.5, "Ga": 17.5}}, "ground_state": {"method": "r²SCAN", "program": "our DFT code", "energy_above_hull_meV_per_atom": 46, "magnetic_order": "none"}, "run_times": {"this_property": ["Our DFT code, r²SCAN single point with Bader charges (8 atoms, 605 k-points): 38 s on 4 vCPUs (AMD EPYC)."]}}